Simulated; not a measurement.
{"formula": "AgAl3As2Te2", "space_group": "P-4m2", "property": "band gap", "method": {"name": "HSE06, without phonons or spin–orbit coupling, but for the values that name the coupling", "program": "dft", "known_error": "In our tests on 80 compounds of Cu or Ag, HSE06 missed the measured gap by 0.35 eV on average, and was usually too narrow."}, "notes": ["The change that spin–orbit coupling makes to the gap is from HSE06 made self-consistent with it."], "values": {"band_gap_eV": 1.53, "gap_type": "indirect", "valence_top_at": "X", "conduction_bottom_at": "Z", "least_direct_gap_eV": 1.64, "least_direct_gap_at": "Γ", "band_gap_with_spin_orbit_eV": 1.47, "gap_type_with_spin_orbit": "indirect, but nearly direct", "least_direct_gap_with_spin_orbit_eV": 1.49}, "structure": {"cell": {"a": 4.123, "c": 12.369}, "sites": [["Ag", "1a", 0, 0, 0], ["Al", "1d", 0, 0, 0.5], ["Al", "2f", 0.5, 0.5, 0.2775], ["As", "2g", 0, 0.5, 0.3886], ["Te", "2g", 0, 0.5, 0.8522]], "relaxed_in": "r²SCAN+rVV10", "starting_structure": "a calculated one, made by putting other elements into a structure from the Materials Project or the Crystallography Open Database and relaxing it with the learned potential PET-OMat"}, "ground_state": {"method": "r²SCAN+rVV10", "program": "dft", "energy_above_hull_meV_per_atom": 32, "band_gap_eV": 1.12, "band_gap_with_spin_orbit_eV": 1.09, "magnetic_order": "none"}, "run_times": {"this_property": ["HSE06 single point with band energies, 2 runs (8 atoms): 6 s (16 k-points, bands at 1 k-point) and 24 s (147 k-points, bands at 4 k-points) on 16 vCPUs (AMD EPYC).", "HSE06+SOC single point with band energies (8 atoms, 16 k-points, bands at 1 k-point): 66 s on 16 vCPUs (AMD EPYC).", "Together these used 26 vCPU-minutes."]}}